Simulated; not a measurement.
{"formula": "C17H15BrN2O3", "space_group": "P-1", "property": "electric field gradients and quadrupole couplings", "method": {"name": "r²SCAN+rVV10", "program": "dft", "known_error": "In our tests on 74 crystals, 83 quadrupole couplings of various elements lay typically 10% from the measured ones, and within 25% four times in five, though small ones can be far off."}, "notes": ["The gradients are for atoms at rest. Vzz is the tensor's principal value of largest size. A coupling is the size of eQVzz/h, for the isotope's tabulated quadrupole moment Q (Stone, IAEA, INDC(NDS)-0833, 2021). A site's number counts its element's sites in the structure's order.", "Our tests had no ²H, and no ¹⁴N in a molecule. Where water or a CH₃, NH₃ or NH₄ group turns, a measured coupling is an average, and can be far smaller.", "The remaining notes are on the crystal's structure and ground state.", "In a crystal of molecules, the gap in r²SCAN+rVV10 was typically 35 to 45% narrower than by G₀W₀ in our tests."], "caution": "Some of these results are doubtful; see the notes after them.", "values": {"sites": {"C1": {"Vzz_1e21_V_per_m2": 3.11, "asymmetry": 0.17}, "C2": {"Vzz_1e21_V_per_m2": 2.58, "asymmetry": 0.07}, "C3": {"Vzz_1e21_V_per_m2": 2.82, "asymmetry": 0.57}, "C4": {"Vzz_1e21_V_per_m2": 2.84, "asymmetry": 0.42}, "C5": {"Vzz_1e21_V_per_m2": -1.64, "asymmetry": 0.77}, "C6": {"Vzz_1e21_V_per_m2": 4.61, "asymmetry": 0.05}, "C7": {"Vzz_1e21_V_per_m2": 3.22, "asymmetry": 0.74}, "C8": {"Vzz_1e21_V_per_m2": 3.46, "asymmetry": 0.1}, "C9": {"Vzz_1e21_V_per_m2": -0.53, "asymmetry": 0.82}, "C10": {"Vzz_1e21_V_per_m2": -2.54, "asymmetry": 0.02}, "C11": {"Vzz_1e21_V_per_m2": 3.37, "asymmetry": 0.49}, "C12": {"Vzz_1e21_V_per_m2": -2.22, "asymmetry": 0.72}, "C13": {"Vzz_1e21_V_per_m2": 2.92, "asymmetry": 0.11}, "C14": {"Vzz_1e21_V_per_m2": 3.09, "asymmetry": 0.14}, "C15": {"Vzz_1e21_V_per_m2": 2.8, "asymmetry": 0.21}, "C16": {"Vzz_1e21_V_per_m2": 3.04, "asymmetry": 0.16}, "C17": {"Vzz_1e21_V_per_m2": 3.01, "asymmetry": 0.1}, "H1": {"Vzz_1e21_V_per_m2": 2.71, "asymmetry": 0.07, "isotope": "2H", "quadrupole_coupling_size_MHz": 0.187, "highest_NQR_line_MHz": 0.144}, "H2": {"Vzz_1e21_V_per_m2": 2.86, "asymmetry": 0.06, "isotope": "2H", "quadrupole_coupling_size_MHz": 0.198, "highest_NQR_line_MHz": 0.151}, "H3": {"Vzz_1e21_V_per_m2": 2.92, "asymmetry": 0.05, "isotope": "2H", "quadrupole_coupling_size_MHz": 0.202, "highest_NQR_line_MHz": 0.154}, "H4": {"Vzz_1e21_V_per_m2": 2.77, "asymmetry": 0.1, "isotope": "2H", "quadrupole_coupling_size_MHz": 0.191, "highest_NQR_line_MHz": 0.148}, "H5": {"Vzz_1e21_V_per_m2": 2.74, "asymmetry": 0.08, "isotope": "2H", "quadrupole_coupling_size_MHz": 0.189, "highest_NQR_line_MHz": 0.146}, "H6": {"Vzz_1e21_V_per_m2": 2.69, "asymmetry": 0.09, "isotope": "2H", "quadrupole_coupling_size_MHz": 0.186, "highest_NQR_line_MHz": 0.143}, "H7": {"Vzz_1e21_V_per_m2": 2.74, "asymmetry": 0.07, "isotope": "2H", "quadrupole_coupling_size_MHz": 0.189, "highest_NQR_line_MHz": 0.145}, "H8": {"Vzz_1e21_V_per_m2": 2.83, "asymmetry": 0.07, "isotope": "2H", "quadrupole_coupling_size_MHz": 0.195, "highest_NQR_line_MHz": 0.15}, "H9": {"Vzz_1e21_V_per_m2": 2.69, "asymmetry": 0.09, "isotope": "2H", "quadrupole_coupling_size_MHz": 0.186, "highest_NQR_line_MHz": 0.144}, "H10": {"Vzz_1e21_V_per_m2": 2.79, "asymmetry": 0.09, "isotope": "2H", "quadrupole_coupling_size_MHz": 0.193, "highest_NQR_line_MHz": 0.149}, "H11": {"Vzz_1e21_V_per_m2": 2.87, "asymmetry": 0.06, "isotope": "2H", "quadrupole_coupling_size_MHz": 0.198, "highest_NQR_line_MHz": 0.152}, "H12": {"Vzz_1e21_V_per_m2": 2.89, "asymmetry": 0.06, "isotope": "2H", "quadrupole_coupling_size_MHz": 0.199, "highest_NQR_line_MHz": 0.153}, "H13": {"Vzz_1e21_V_per_m2": 2.85, "asymmetry": 0.17, "isotope": "2H", "quadrupole_coupling_size_MHz": 0.197, "highest_NQR_line_MHz": 0.156}, "H14": {"Vzz_1e21_V_per_m2": 2.84, "asymmetry": 0.07, "isotope": "2H", "quadrupole_coupling_size_MHz": 0.196, "highest_NQR_line_MHz": 0.151}, "H15": {"Vzz_1e21_V_per_m2": 2.92, "asymmetry": 0.06, "isotope": "2H", "quadrupole_coupling_size_MHz": 0.202, "highest_NQR_line_MHz": 0.154}, "O1": {"Vzz_1e21_V_per_m2": -24.2, "asymmetry": 0.96, "isotope": "17O", "quadrupole_coupling_size_MHz": 15.0, "highest_NQR_line_MHz": 3.98}, "O2": {"Vzz_1e21_V_per_m2": -14.4, "asymmetry": 0.21, "isotope": "17O", "quadrupole_coupling_size_MHz": 8.9, "highest_NQR_line_MHz": 2.65}, "O3": {"Vzz_1e21_V_per_m2": -13.5, "asymmetry": 0.35, "isotope": "17O", "quadrupole_coupling_size_MHz": 8.38, "highest_NQR_line_MHz": 2.46}, "N1": {"Vzz_1e21_V_per_m2": -13.0, "asymmetry": 0.69, "isotope": "14N", "quadrupole_coupling_size_MHz": 6.4, "highest_NQR_line_MHz": 5.91}, "N2": {"Vzz_1e21_V_per_m2": -6.5, "asymmetry": 0.35, "isotope": "14N", "quadrupole_coupling_size_MHz": 3.21, "highest_NQR_line_MHz": 2.69}, "Br": {"Vzz_1e21_V_per_m2": 74.3, "asymmetry": 0.11, "Vzz_axis": "towards a neighbouring C", "isotope": "79Br", "quadrupole_coupling_size_MHz": 555, "highest_NQR_line_MHz": 278}}}, "structure": {"cell": {"a": 7.713, "b": 9.487, "c": 11.29, "alpha": 87.8, "beta": 79.83, "gamma": 71.97}, "sites": [["C", "2i", 0.0096, 0.2255, 0.3989], ["C", "2i", 0.0291, 0.6209, 0.597], ["C", "2i", 0.0464, 0.9164, 0.264], ["C", "2i", 0.0573, 0.4528, 0.3143], ["C", "2i", 0.1375, 0.146, 0.3048], ["C", "2i", 0.1703, 0.7701, 0.8694], ["C", "2i", 0.1871, 0.3712, 0.2203], ["C", "2i", 0.1992, 0.087, 0.8439], ["C", "2i", 0.2041, 0.9824, 0.2741], ["C", "2i", 0.2271, 0.2188, 0.2159], ["C", "2i", 0.3268, 0.9799, 0.1492], ["C", "2i", 0.3233, 0.8857, 0.3597], ["C", "2i", 0.3266, 0.9374, 0.4727], ["C", "2i", 0.4251, 0.7392, 0.3254], ["C", "2i", 0.4298, 0.8437, 0.5505], ["C", "2i", 0.4677, 0.3008, 0.4843], ["C", "2i", 0.4703, 0.3527, 0.5976], ["H", "2i", 0.0257, 0.5723, 0.3179], ["H", "2i", 0.0605, 0.8282, 0.531], ["H", "2i", 0.128, 0.5578, 0.5229], ["H", "2i", 0.1139, 0.6931, 0.9254], ["H", "2i", 0.1222, 0.1932, 0.8896], ["H", "2i", 0.2004, 0.7352, 0.775], ["H", "2i", 0.2902, 0.1069, 0.7639], ["H", "2i", 0.2493, 0.0502, 0.5016], ["H", "2i", 0.2948, 0.7756, 0.9], ["H", "2i", 0.2797, 0.0136, 0.9043], ["H", "2i", 0.3863, 0.3725, 0.4237], ["H", "2i", 0.3911, 0.4655, 0.6259], ["H", "2i", 0.4226, 0.1406, 0.0517], ["H", "2i", 0.4219, 0.6975, 0.2381], ["H", "2i", 0.4313, 0.8856, 0.6382], ["O", "2i", 0.0274, 0.9104, 0.8879], ["O", "2i", 0.0273, 0.8078, 0.3201], ["O", "2i", 0.4002, 0.8722, 0.0813], ["N", "2i", 0.0739, 0.015, 0.8094], ["N", "2i", 0.3436, 0.1176, 0.1287], ["Br", "2i", 0.3063, 0.4676, 0.0962]], "relaxed_in": "r²SCAN+rVV10", "starting_structure": "a measured one from the Crystallography Open Database"}, "ground_state": {"method": "r²SCAN+rVV10", "program": "dft", "energy_above_hull_meV_per_atom": 284, "magnetic_order": "none"}, "notes_on_the_results": {"notes": ["By Löwdin's projections, Br's p orbital along the axis of Vzz holds 1.20 electrons, and the two across it 1.95 each on average. These counts move charge from anions to cations, so they compare only between sites with like neighbours, and to about 0.03 electron. In our tests such counts followed large changes of a gradient, but not always those of about 10%.", "Where the asymmetry is near 1, Vzz's sign and axis say little.", "The remaining notes are on the crystal's structure and ground state.", "Its volume ends 5% smaller than in the measured structure from which it began. The calculation leaves out thermal and zero-point expansion."]}, "run_times": {"this_property": ["r²SCAN+rVV10 single point with electric field gradients (76 atoms, 60 k-points): 24 s on 16 vCPUs (AMD EPYC).", "r²SCAN+rVV10 single point (76 atoms, 60 k-points): 71 s on 16 vCPUs (Intel Xeon).", "Together these used 25 vCPU-minutes."]}}